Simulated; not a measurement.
{"formula": "Bi14O16(SeO4)5", "space_group": "C2", "property": "point defect", "of": {"defect": "Cl on O's site", "site": ["O", "4c", 0.232, 0.2197, 0.3066]}, "method": {"name": "r²SCAN supercell at one k-point, searched from several starting structures in PBEsol, corrected for its size, and set against HSE06's band edges", "program": "VASP 6.6.1, with our DFT code for the band edges and the permittivity, and pydefect 0.10.1 for the correction", "known_error": "Twenty donors' levels were 0.15 eV from measured ones on average, but the seven deeper than 0.1 eV were 0.4 off and the worst 1.4; formation energies were 0.5 eV off for Schottky and Frenkel pairs, nearly all in halides, and a like calculation of neutral oxygen vacancies was 0.8 eV off."}, "notes": ["Charges from +1 to −1 were calculated, in a supercell of 110 atoms whose images lie 10.1 Å apart. There, at one mean-value k-point, away from Γ, VASP relaxed 15 defect structures with PBEsol, and then, with r²SCAN, the best at each charge that the defect held. A relaxation stops, often at its first step in the second functional, once it is predicted to gain under 4 meV more in the first or 8 meV in the second, and that gain is counted. One that runs out of steps may have up to 50 meV left. The size correction (after Kumagai and Oba) uses a static permittivity of 22 to 47 by axis. Of three sites it is on the one that is lowest at a charge of +1, by 0.88 and 1.17 eV in PBEsol. Its other charges were started only there, and on another site its levels may differ. Of the 19 sites that O has, only three were calculated.", "Only the nearest neighbours are listed, so longer bonds may be left out. In such a compound of Bi, HSE06's gap may be too wide as well as too narrow, and the levels' depths err with it. The edges' error also passes into the formation energies of charged states, and of those with a shallow or localised carrier.", "The remaining notes are on the crystal's structure and ground state.", "With spin–orbit coupling a gap in r²SCAN is usually too narrow, so it needn't be nearer the real one than the gap without."], "caution": "Some of these results are doubtful; see the notes after them.", "structure": {"cell": {"a": 35.095, "b": 5.72, "c": 8.316, "beta": 101.44}, "sites": [["Bi", "4c", 0.0262, 0.0028, 0.3217], ["Bi", "4c", 0.0513, 0.499, 0.6129], ["Bi", "4c", 0.1021, 0.4945, 0.2621], ["Bi", "4c", 0.1314, 0.9895, 0.5538], ["Bi", "4c", 0.1788, 0.0031, 0.2172], ["Bi", "4c", 0.2107, 0.5707, 0.5323], ["Bi", "4c", 0.2441, 0, 0.8178], ["Se", "2a", 0, 0.4949, 0], ["Se", "4c", 0.0796, 0.0038, 0.938], ["Se", "4c", 0.1682, 0.5238, 0.893], ["O", "2b", 0, 0.2317, 0.5], ["O", "2b", 0, 0.7249, 0.5], ["O", "4c", 0.0132, 0.3366, 0.8538], ["O", "4c", 0.0356, 0.6575, 0.1016], ["O", "4c", 0.0443, 0.8658, 0.8116], ["O", "4c", 0.0669, 0.1319, 0.0991], ["O", "4c", 0.0732, 0.2731, 0.4307], ["O", "4c", 0.0778, 0.7592, 0.4444], ["O", "4c", 0.0967, 0.1939, 0.823], ["O", "4c", 0.1139, 0.8183, 0.0203], ["O", "4c", 0.1344, 0.5819, 0.7304], ["O", "4c", 0.1479, 0.2227, 0.3695], ["O", "4c", 0.1519, 0.7395, 0.3828], ["O", "4c", 0.1575, 0.4089, 0.0602], ["O", "4c", 0.1938, 0.7643, 0.9525], ["O", "4c", 0.1997, 0.9244, 0.6181], ["O", "4c", 0.1992, 0.3426, 0.8296], ["O", "4c", 0.2295, 0.7376, 0.3308], ["O", "4c", 0.232, 0.2197, 0.3066]], "relaxed_in": "r²SCAN", "starting_structure": "a guess, made by putting other elements into another crystal's structure, and relaxing or resizing it with learned potentials"}, "values": {"host_band_gap_eV": 3.86, "stable_charges": [1, -1], "further_charges_may_be_stable": true, "transition_levels": [{"charges": "+1/-1", "above_valence_band_eV": 1.76, "below_conduction_band_eV": 2.1}], "formation_energy_with_fermi_level_at_valence_band_top_eV": {"+1": -0.09, "-1": 3.43}, "formation_energy_with_fermi_level_in_mid_gap_eV": 1.5, "growth_for_these_energies": {"chemical_potentials_from_elements_at_0_K_eV": {"Cl": -1.2, "O": -0.29}, "in_equilibrium_with": ["Cl₂ gas at 1000 K and 1 bar", "solid Bi₁₀O₁₂(SeO₄)₃ (structure by analogy)", "solid Bi₂O₂(SeO₃) from the Materials Project"]}}, "ground_state": {"method": "r²SCAN", "program": "our DFT code", "energy_above_hull_meV_per_atom": 0, "magnetic_order": "none"}, "notes_on_the_results": {"notes": ["Aligned by the mean electrostatic potential, HSE06's valence-band top lies 0.54 eV below r²SCAN's, and its conduction-band bottom 0.29 eV above r²SCAN's, whose gap is 3.03 eV with the supercell's settings. These values leave out spin–orbit coupling, which narrows the ground state's gap by 0.38 eV. Unless it is said below, a deep level stays put while those edges move, so its depth changes by that edge's shift.", "The level (+1/−1) is where those two charges cross, but the charge 0 may be stable between them, since the search for a trapped hole found only one that has at most a quarter of its orbital on any one atom, and whose depth this method can't give. Such a carrier can still be a small polaron that one atom shares with its neighbours. By r²SCAN or r²SCAN+rVV10, with the self-interaction taken out, most that we examined had over two thirds of their orbital on seven atoms. The charge of +1 may not be stable at all, since the state at a charge of 0 may lie lower.", "At a charge of +1, it has 3 Bi at 2.58 to 3.10 Å and 3 O at 2.83 to 3.15 Å, where O had 3 Bi at 2.16 to 2.34 Å and 3 O at 2.63 to 3.18 Å, and lies 0.9 Å off the site. At a charge of −1, it has 3 Bi at 2.66 to 3.09 Å and 4 O at 2.87 to 3.25 Å, where O had 3 Bi at 2.16 to 2.34 Å and 3 O at 2.63 to 3.18 Å, and lies 0.8 Å off the site, and one O atom has moved 1.8 Å towards the defect's site.", "By these energies the crystal can't form from O₂ at 1000 K and 1 bar (−1.10 eV for O), so the growth that needs the least of that gas is taken, whether or not it is the best.", "These further numbers aren't settled. A state at a charge of 0 isn't counted, since a carrier might trap itself more deeply. If it is counted, then by r²SCAN's own states, at +1, 0 and −1, the metastable (0/−1) lies 1.13 eV above the valence-band top. At a charge of 0 the search for a trapped hole found one that is bound by 1.09 eV, but only 24% of it lies on its leading atom. The distortion that traps the hole costs 0.96 eV, so that its light would peak at 1.81 eV.", "With the Fermi level less than 0.09 eV above the valence-band top, or less than 0.43 eV below the conduction-band bottom, its energy is below zero, so it would form until it had pushed the Fermi level back.", "The remaining notes are on the crystal's structure and ground state.", "The ground state's band edges weren't searched for again with spin–orbit coupling, so its gap with that may be too wide.", "Without spin–orbit coupling, a wide gap in r²SCAN of an oxide of Bi is typically within about 10% of the measured edge of absorption."]}, "run_times": {"this_property": ["Our DFT code, r²SCAN single point (55 atoms, 60 k-points): 39 s on 16 vCPUs (AMD EPYC).", "Our DFT code, HSE06 single point with band energies (55 atoms, 15 k-points, bands at 3 k-points): 7.6 min on 32 vCPUs (AMD EPYC).", "Our DFT code, r²SCAN single point with band energies (55 atoms, 25 k-points, bands at 4 k-points): 28 s on 16 vCPUs (AMD EPYC).", "Our DFT code, r²SCAN DFPT Γ-point phonons, permittivity and Born charges with their ground state (55 atoms, 15 k-points, further k-points of its own for the field's response): 10 min on 16 vCPUs (AMD EPYC).", "Our DFT code, r²SCAN DFPT Γ-point phonons with their ground state (55 atoms, 60 k-points): 51 min on 16 vCPUs (AMD EPYC).", "pydefect, finite-size charge corrections, 17 runs: 2 to 5 s each on 4 vCPUs, summing to 47 s.", "Its runs, timed or not, include those on the perfect crystal, and any on an element, but not those behind its hull of competing phases."]}}